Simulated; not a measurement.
{"formula": "Na3Tl3IrO8", "space_group": "R-3m", "property": "magnetic ground state among collinear orders", "method": {"name": "r²SCAN", "program": "The DFT code, and the DFT code for spin–orbit coupling, in r²SCAN's locally collinear form", "known_error": "On oxides and halides that come out as metals without a U in our tests, it told rightly whether a magnet has a net moment or is an antiferromagnet in 25 of 44, and gave moments to 32 of 38 that have no magnetic order. Its competing phases and elements may have used any of our builds. Put on one zero, their energies agreed within 0.13 meV per atom in nine of ten, but about one magnetic run in fifty ended in another state."}, "notes": ["The moments are spins alone, and a site's is that within a sphere whose radius is about 0.4 of its atom's shortest bond. That holds only a third to three quarters of a 4d or 5d ion's spin.", "A label such as O2 counts that element's sites, in the structure's order.", "The values with spin–orbit coupling rest on a further run, with no atom moved and the spins started along c. All the others leave it out.", "Without a U, r²SCAN can turn an insulating oxide or halide with moments into a metal.", "The magnetic orders were compared without spin–orbit coupling, which is strong on Ir, and can change which is lowest.", "r²SCAN can give a metal moments that are too large, or that the real one lacks, and can choose the wrong order."], "caution": "Some of these results are doubtful; see the notes after them.", "values": {"magnetic_order": "ferromagnetic", "kind_of_order_is_decided_in_this_method": false, "net_moment_μB_per_formula_unit": 1.0, "magnetisation_T": 0.055, "site_moments_μB": {"Ir": 0.52, "O2": 0.05}, "spin_polarisation_at_fermi_level_percent": -100, "whole_band_gap_of_the_insulating_spin_eV": 0.91, "with_spin_orbit": {"sizes_of_spin_moments_μB": {"Ir": 0.07}, "net_spin_moment_μB_per_formula_unit": 0.16}, "without_it_on_the_same_k_points": {"sizes_of_spin_moments_μB": {"Ir": 0.52}, "net_spin_moment_μB_per_formula_unit": 1.0}, "list_of_orders": [{"order": "parallel spins", "energy_meV_per_magnetic_atom": 0}, {"order": "spins opposed in all of the Ir–Ir pairs at 6.66 Å", "energy_meV_per_magnetic_atom": 2.3}, {"order": "spins opposed in 1/6 of the Ir–Ir pairs at 6.66 Å", "energy_meV_per_magnetic_atom": 33}, {"order": "spins opposed in 1/3 of the Ir–Ir pairs at 6.66 Å (0.4 μB on Ir)", "energy_meV_per_magnetic_atom": 61}]}, "structure": {"cell": {"a": 6.705, "c": 16.248}, "sites": [["Na", "9d", 0.5, 0, 0.5], ["Tl", "9e", 0.5, 0, 0], ["Ir", "3a", 0, 0, 0], ["O", "6c", 0, 0, 0.2565], ["O", "18h", 0.1434, 0.8566, 0.0667]], "relaxed_in": "r²SCAN", "starting_structure": "a calculated one from the Alexandria database"}, "ground_state": {"method": "r²SCAN", "program": "The DFT code, and the DFT code for spin–orbit coupling, in r²SCAN's locally collinear form", "energy_above_hull_meV_per_atom": 8}, "notes_on_the_results": {"notes": ["By their coarse meshes of k-points, the list's energies can be several meV off.", "The polarisation is averaged over about 0.1 eV, and is negative since it favours the minority spin.", "The magnetic order is undecided, since the lowest states are too close to rank with confidence. One of them has opposed spins and no net moment, and the values are for another.", "This is the lowest state found from eight collinear starts. The list's distances and energies, per Ir, are from rougher runs with fewer k-points, on the structure relaxed from parallel spins. With the full k-points, and relaxed only where that promised a gain, the best other state lies 1.1 meV per Ir higher. The list leaves out further states, from +62 up.", "The Ir ions lie on a symmetry axis and, by a rough count from the net moment, may have their d level partly filled. Uniform strains that split it led to no clearly lower state, but no run started from a Jahn–Teller distortion that alternates from ion to ion. So r²SCAN could have missed a gap that needs such a distortion, or an order of the orbitals or charges.", "It is a half-metal, with its gap in the majority spin.", "Spin–orbit coupling takes the ground state's density of states at the Fermi level from 0.25 to 0.10 per eV per atom. The states vary steeply with energy near the Fermi level, so their average can be far from the density at that level itself.", "The run with the coupling was started afresh, and also from larger moments. The starts ended within 0.1 meV per atom of each other, and the first is given.", "With spin–orbit coupling, Ir's spin density can point many ways within each atom, and r²SCAN has no unique form for that. The run with it takes the locally collinear form, which follows the spin's direction at each point. The gap and Ir's spin can depend strongly on that choice, and on the code. The projected form, which is the DFT code's default and takes only the spin along one axis, tends to give narrower gaps, and the multicollinear form wider ones. None is known to be the most accurate.", "The integral of the spin density's size, whatever its direction, is 0.97 μB per formula unit with the coupling and 1.16 without it."]}}